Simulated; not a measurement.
{"formula": "Ca5PtAu2", "space_group": "Pbam", "property": "Mössbauer parameters", "of": {"nucleus": "197Au"}, "method": {"name": "r²SCAN", "program": "dft", "known_error": "Those of linear gold(I) were 11 to 38% too small, and those of square-planar gold(III) up to 1.9 mm/s off, most of all where the measured one is near zero."}, "notes": ["Spin–orbit coupling is left out, which can move the gradients at and beside Pt and Au. In our tests it moved some heavy elements' by next to nothing, and Bi's in Bi₂Se₃ by over half.", "The line was fitted to shifts from −1.47 to +2.45 mm/s, so one outside that range may be further off."], "values": {"sites": {"Au": {"isomer_shift_mm_per_s": null, "quadrupole_splitting_mm_per_s": 0.66, "Vzz_1e21_V_per_m2": 6.08, "asymmetry": 0.33, "Vzz_axis": "towards a neighbouring Ca"}}}, "structure": {"cell": {"a": 7.779, "b": 12.602, "c": 4.472}, "sites": [["Ca", "2a", 0, 0, 0], ["Ca", "4g", 0.1632, 0.2991, 0], ["Ca", "4h", 0.1734, 0.5897, 0.5], ["Pt", "2c", 0, 0.5, 0], ["Au", "4h", 0.0449, 0.8299, 0.5]], "relaxed_in": "r²SCAN", "starting_structure": "a calculated one from the Alexandria database"}, "ground_state": {"method": "r²SCAN", "program": "dft", "energy_above_hull_meV_per_atom": 24, "magnetic_order": "none"}, "notes_on_the_results": {"notes": ["The parameters are for atoms at rest. Velocities are for the γ ray of 77.3 keV. The splitting has the sign of eQVzz, for the ground level's tabulated quadrupole moment Q of +547 mb (Stone, IAEA, INDC(NDS)-0833, 2021).", "At Au the isomer shift comes out as +7.04 mm/s.", "At Au, a coarser mesh of k-points changes the quadrupole splitting by 0.04 mm/s.", "By Löwdin's projections in the DFT code, Au's d orbitals hold 9.71 electrons, and dxy + dx²−y² − (dxz + dyz)/2 − dz² is 0.00, with z along the axis of Vzz. These counts move charge from anions to cations, so they compare only between sites with like neighbours, and to about 0.03 electron. A positive imbalance makes Vzz more positive, but uneven p orbitals, which aren't counted, often outweigh it.", "The isomer shift is against a source in Pt, from the density at the nucleus by a straight line that is fitted to the measured shifts of 12 sites. It misses those by nearly a fifth of their range, so the shift isn't given as a value."]}, "run_times": {"this_property": ["r²SCAN single point with electric field gradients (16 atoms, 440 k-points): 2.9 min on 4 vCPUs (Intel Xeon).", "r²SCAN single point with electric field gradients on a coarser k-mesh as a check (16 atoms, 210 k-points): 2.2 min on 4 vCPUs (Intel Xeon).", "r²SCAN single point (16 atoms, 210 k-points): 20 s on 16 vCPUs (AMD EPYC).", "Together these used 26 vCPU-minutes."]}}